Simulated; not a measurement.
{"formula": "Pu2BrF4", "space_group": "R-3m", "property": "relaxed structure and formation energy", "method": {"name": "r²SCAN+U (U = 1 eV on Pu)", "program": "dft", "known_error": "On 18 oxides and halides of Np and Pu in our tests, each left out of the fit of its elements' energies, it missed measured formation enthalpies by 0.04 eV per atom on average, but, partly against estimated enthalpies, it put some halides 0.05 to 0.27 too low."}, "notes": ["A learned potential took the relaxation's first steps, and DFT finished it. No distortion of lower symmetry was looked for, except any that an order of spins or orbitals brings, so the crystal may be unstable against one.", "The values with spin–orbit coupling rest on a further run, with no atom moved and the spins started along c. All the others leave it out.", "The hull is built from a list of measured and predicted phases of these elements, in the same method. Most of those were relaxed by a learned potential and then loosely by DFT, which in a few left the potential's cell as it was.", "The energies of the metals with a U, and of O₂, F₂ and Cl₂, each have a shift that is fitted to measured formation enthalpies.", "The density takes Pu's mass number as 244.", "A label such as F1 counts that element's sites, in the structure's order.", "The formation energy is relative to Pu's fitted energy, solid Br₂ and F₂'s fitted energy.", "Our list of phases has no other structure of this formula, so none was compared.", "The moments on plutonium are the spins alone, without the orbital moment, which opposes the spin and is usually as large or larger. The real moments on plutonium, and their order, may be quite different, and in many such metals they vanish. With five 5f electrons plutonium's real moment is about 1 μB at most, and with six it is zero, so a larger spin here doesn't mean a larger real moment.", "Plutonium has no stable isotope, so this crystal is radioactive.", "The formation energy isn't corrected for spin–orbit coupling.", "r²SCAN+U can choose the wrong magnetic order, or give one to a crystal that really has none."], "caution": "Some of these results are doubtful; see the notes after them.", "values": {"formation_energy_eV_per_atom": -3.648, "energy_above_hull_meV_per_atom": 0, "band_gap_eV": 0.0, "states_at_fermi_level_per_eV_per_atom": 1.04, "unenhanced_sommerfeld_coefficient_mJ_per_K2_per_mol_of_atoms": 2.46, "density_g_per_cm3": 8.79, "volume_Å3_per_atom": 17.39, "magnetic_order": "ferromagnetic", "kind_of_order_is_decided_in_this_method": false, "net_moment_μB_per_formula_unit": 11.0, "band_gap_with_spin_orbit_eV": 0.0, "states_at_fermi_level_with_spin_orbit_per_eV_per_atom": 1.2, "dimensions_of_bonding": 3, "is_polar": false, "nearest_neighbours_Å": {"Pu–F": 2.41, "Br–F": 3.28}, "neighbours": {"Pu": "7 F (4 at 2.41 and 3 at 2.61 Å) and 3 Br at 3.35 Å", "Br": "8 F (6 at 3.28 and 2 at 3.31 Å) and 6 Pu at 3.35 Å", "F1": "4 Pu (1 at 2.41 and 3 at 2.61 Å)", "F2": "3 Pu at 2.41 Å"}, "lowest_mixture_of_other_formulas": [{"formula": "PuF3", "space_group": "P6_3cm", "share_of_atoms": 0.762, "formation_energy_eV_per_atom": -4.229, "structure_is_by_analogy": true}, {"formula": "PuBr2", "space_group": "P-3m1", "share_of_atoms": 0.214, "formation_energy_eV_per_atom": -1.874, "structure_is_from": "Alexandria"}, {"formula": "Pu", "share_of_atoms": 0.024}], "energy_above_that_mixture_meV_per_atom": -24}, "structure": {"cell": {"a": 4.178, "c": 24.152}, "sites": [["Pu", "6c", 0, 0, 0.2371], ["Br", "3a", 0, 0, 0], ["F", "6c", 0, 0, 0.1372], ["F", "6c", 0, 0, 0.4254]], "relaxed_in": "r²SCAN+U (U = 1 eV on Pu)", "before_relaxation": {"source": "a calculated one from the Alexandria database", "space_group": "R-3m", "cell": {"a": 4.193, "c": 24.324}, "sites": [["Pu", "6c", 0, 0, 0.2376], ["Br", "3a", 0, 0, 0], ["F", "6c", 0, 0, 0.1381], ["F", "6c", 0, 0, 0.4243]]}}, "notes_on_the_results": {"notes": ["The states at the Fermi level are averaged over about 0.1 eV. Its bands overlap so little that this average may be what gives it most of them, so they and the Sommerfeld coefficient are only rough.", "Through its 3 Br and 7 F, Pu shares faces with 6 Pu, edges with 6 Pu, and corners with 3 Pu.", "The relaxed crystal is itself among the listed phases, one from Alexandria.", "The lowest calculated mixture of competing phases rests on the fitted energy of Pu, with which that metal's compounds can be off by 1 eV for each of its atoms. Alloys and other metal-rich compounds of Pu are left out in r²SCAN+U, and one of them might lower the mixture.", "The magnetic order is undecided, since the lowest states are too close to rank with confidence.", "In its magnetic order, a distortion strains the crystal by up to 0.9% and shifts atoms by up to 0.05 Å, which is averaged out in the structure that is given. Before that averaging, Pu has 7 F at 2.40 to 2.63 Å.", "Occupations of the f shells' natural orbitals, out of 1 for each spin, with U = 1 eV on Pu: Pu, majority 1.00 × 2, 0.99 × 3, 0.51, 0.04 and minority 0.03, 0.01 × 6. These 5f orbitals are found without spin–orbit coupling, which would mix them, so the real states are combinations of them.", "The electrons with a U may settle in several states, and this is the lowest that a search found in this cell.", "Any gap is under 0.05 eV, as the valence and conduction bands touch or nearly do. They are at most 0.01 eV apart.", "Spin–orbit coupling's change in the states at the Fermi level is so large that it may come from a sharp peak in the density of states, and is then unreliable.", "The crystal comes out as a metal with its U, which suits insulators: a U favours moments, and an order of charges or orbitals that would open a gap can be missed."]}, "run_times": {"relaxation_and_ground_state": ["The learned potential PET-OMat, first guess at the structure, which DFT may not use (7 atoms): 7 s on 4 vCPUs (Intel Xeon).", "r²SCAN+U single point, 14 runs (7 atoms, spin-polarised): from 10 s (42 k-points, light settings) to 2.4 min (100 k-points) on 4 vCPUs, summing to 12 min.", "r²SCAN+U single point, 11 runs (14 atoms, spin-polarised): from 16 s (120 k-points, light settings) to 66 s (360 k-points) on 16 vCPUs (AMD EPYC), summing to 4.7 min.", "r²SCAN+U search for the lowest filling of the orbitals, 3 runs (7 atoms, spin-polarised, light settings): from 13 s to 34 s (both of those: 24 k-points) on 4 vCPUs (AMD EPYC), summing to 75 s.", "r²SCAN+U relaxation, 4 runs (7 atoms, spin-polarised): from 77 s (720 k-points, 2 steps) to 4.5 min (392 k-points, 7 steps) on 16 vCPUs, summing to 12 min.", "r²SCAN+U single point with band energies, 2 runs (7 atoms, 720 k-points, spin-polarised): 52 s (bands at 20 k-points) and 56 s (bands at 486 k-points) on 16 vCPUs (AMD EPYC).", "r²SCAN+U single point with density of states (7 atoms, 144 k-points, 1,152-point k-mesh for the density of states, spin-polarised): 25 s on 16 vCPUs (AMD EPYC).", "r²SCAN+U+SOC single point with density of states (7 atoms, 144 k-points, 1,152-point k-mesh for the density of states): 74 s on 16 vCPUs (AMD EPYC).", "Together these used 6.2 vCPU-hours."]}}